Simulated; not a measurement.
{"formula": "CaSeO4", "space_group": "I4_1/a", "property": "phonon spectrum", "method": {"name": "harmonic phonons by finite displacements in r²SCAN", "program": "The DFT code for the forces and phonopy 4.13 for the interpolation, with our own scripts for the force constants and sums", "known_error": "In our tests of r²SCAN on insulators without moments, the highest optical frequency at Γ, without any longitudinal shift, was typically 1.3% from the measured one (91 crystals) and the entropy at 298 K 1.2% (62), with nine in ten within about 6 and 4%, but one soft polar mode was 30% too low."}, "notes": ["The force constants are from frozen waves at 4 distinct wavevectors, on a superlattice that is at least 10 Å across.", "The LO–TO splitting is from Born charges and ε∞ found by perturbation theory with r²SCAN.", "The optical frequencies at Γ are without the shift of the longitudinal modes.", "The sums over the modes are given whether or not the crystal survives to each temperature, and leave out anharmonicity and thermal expansion.", "An instability between the calculated wavevectors could be missed, as could a weak one to a uniform strain.", "The Debye temperature is that of a Debye spectrum with the same mean frequency, and can lie far from the usual one, which rests on the sound waves.", "The dispersion's lines are in the reciprocal axes of the conventional cell, and run from Γ up to the wave that doubles the primitive cell. A point with * is interpolated, which is least sure for the lowest branches, and can make a real mode imaginary. At ζ = 0 the longitudinal modes have their shift for that direction.", "Wavevectors q are in the reciprocal axes of the conventional cell.", "The remaining notes are on the crystal's structure and ground state.", "The gap in r²SCAN is typically 20 to 30% too narrow, by our tests."], "structure": {"origin_choice": 2, "cell": {"a": 5.055, "c": 11.631}, "sites": [["Ca", "4a", 0, 0.25, 0.125], ["Se", "4b", 0, 0.25, 0.625], ["O", "16f", 0.1319, 0.009, 0.7014]], "relaxed_in": "r²SCAN", "starting_structure": "a calculated one from the Materials Project"}, "values": {"has_imaginary_modes": false, "highest_frequency_cm-1": 930, "optical_frequencies_at_gamma_cm-1": [150, 150, 150, 157, 157, 181, 192, 192, 210, 219, 234, 234, 259, 268, 268, 333, 351, 383, 408, 408, 423, 442, 442, 456, 458, 827, 843, 843, 847, 849, 849, 849, 865], "highest_longitudinal_frequency_at_gamma_cm-1": 930, "frequencies_at_zone_boundary_cm-1": {"q = (0, 0, 1)": [79, 79, 100, 100, 136, 136, 170, 170, 181, 181, 201, 201, 226, 226, 235, 235, 276, 276, 360, 360, 408, 408, 408, 408, 447, 447, 478, 478, 839, 839, 846, 846, 854, 854, 889, 889], "q = (1/2, 0, 1/2)": [91, 110, 124, 129, 151, 156, 171, 171, 184, 186, 202, 210, 216, 237, 242, 251, 257, 274, 347, 348, 381, 394, 409, 441, 442, 450, 462, 468, 830, 831, 844, 850, 854, 855, 861, 922], "q = (1/2, 1/2, 0)": [115, 115, 124, 124, 132, 132, 161, 161, 194, 194, 200, 200, 216, 216, 255, 255, 265, 265, 351, 351, 365, 365, 424, 424, 456, 456, 465, 465, 831, 831, 842, 842, 870, 870, 881, 881]}, "dispersion_cm-1": {"(ζ, 0, 0)": {"ζ = 0": [0, 0, 0, 150, 150, 150, 157, 181, 184, 192, 192, 210, 219, 234, 259, 268, 268, 293, 333, 351, 383, 408, 423, 442, 442, 455, 456, 458, 827, 843, 843, 847, 849, 849, 865, 930], "ζ = 1/2*": [98, 99, 129, 131, 145, 163, 171, 171, 186, 188, 200, 205, 214, 232, 250, 252, 259, 271, 346, 348, 382, 395, 409, 440, 441, 450, 465, 466, 831, 832, 845, 849, 853, 853, 863, 922], "ζ = 1": [79, 79, 100, 100, 136, 136, 170, 170, 181, 181, 201, 201, 226, 226, 235, 235, 276, 276, 360, 360, 408, 408, 408, 408, 447, 447, 478, 478, 839, 839, 846, 846, 854, 854, 889, 889]}, "(ζ, ζ, 0)": {"ζ = 0": [0, 0, 0, 150, 150, 150, 157, 181, 184, 192, 192, 210, 219, 234, 259, 268, 268, 293, 333, 351, 383, 408, 423, 442, 442, 455, 456, 458, 827, 843, 843, 847, 849, 849, 865, 930], "ζ = 1/4*": [66, 71, 129, 140, 144, 157, 163, 167, 190, 200, 205, 207, 217, 233, 247, 252, 261, 273, 339, 350, 372, 395, 417, 434, 452, 457, 457, 463, 827, 842, 844, 845, 851, 860, 864, 916], "ζ = 1/2": [115, 115, 124, 124, 132, 132, 161, 161, 194, 194, 200, 200, 216, 216, 255, 255, 265, 265, 351, 351, 365, 365, 424, 424, 456, 456, 465, 465, 831, 831, 842, 842, 870, 870, 881, 881]}, "(0, 0, ζ)": {"ζ = 0": [0, 0, 0, 150, 150, 150, 157, 157, 192, 192, 210, 219, 229, 234, 234, 259, 268, 268, 351, 372, 383, 408, 408, 423, 442, 442, 458, 498, 843, 843, 847, 849, 849, 849, 865, 906], "ζ = 1/2*": [47, 47, 76, 127, 127, 154, 168, 168, 184, 184, 209, 210, 225, 231, 231, 252, 272, 272, 352, 375, 385, 408, 408, 422, 445, 445, 463, 492, 840, 840, 847, 847, 852, 852, 873, 901], "ζ = 1": [79, 79, 100, 100, 136, 136, 170, 170, 181, 181, 201, 201, 226, 226, 235, 235, 276, 276, 360, 360, 408, 408, 408, 408, 447, 447, 478, 478, 839, 839, 846, 846, 854, 854, 889, 889]}}, "density_of_states": {"bin_width_cm-1": 50, "percent_of_modes": [0, 4, 11, 14, 13, 8, 3, 7, 9, 8, 0, 0, 0, 0, 0, 0, 11, 9, 2]}, "mean_frequency_cm-1": 397, "mean_frequency_by_element_cm-1": {"Ca": 197, "Se": 342, "O": 461}, "debye_temperature_of_the_mean_frequency_K": 763, "widest_gap_cm-1": 326, "branch_groups": [{"branches": 18, "range_cm-1": [0, 293], "kinetic_energy_percent": {"O": 47, "Ca": 32, "Se": 21}}, {"branches": 10, "range_cm-1": [333, 498], "kinetic_energy_percent": {"O": 88, "Se": 10}}, {"branches": 8, "range_cm-1": [824, 930], "kinetic_energy_percent": {"O": 84, "Se": 16}}], "zero_point_energy_meV_per_atom": 73.9, "vibrational_free_energy_meV_per_atom": {"50 K": 74, "100 K": 72, "200 K": 64, "298 K": 48, "600 K": -35, "1000 K": -200}, "vibrational_entropy_J_per_K_mol_atoms": {"50 K": 1.0, "100 K": 4.4, "200 K": 12.2, "298 K": 18.8, "600 K": 33.2, "1000 K": 45.2}, "isochoric_heat_capacity_J_per_K_mol_atoms": {"50 K": 2.5, "100 K": 7.9, "200 K": 14.6, "298 K": 18.2, "600 K": 22.6, "1000 K": 24.0}, "isochoric_specific_heat_at_298_K_J_per_g_K": 0.597, "mean_on_site_force_constant_N_per_m": {"Ca": 102, "Se": 934, "O": 267}, "rms_displacement_along_one_axis_at_298_K_Å": {"Ca": 0.088, "Se": 0.07, "O": 0.093}, "rms_displacement_along_one_axis_at_0_K_Å": {"Ca": 0.049, "Se": 0.035, "O": 0.059}, "rms_displacement_by_axis_at_298_K_Å": {"Ca": {"c": 0.088, "perpendicular to c": 0.087}, "Se": {"c": 0.076, "perpendicular to c": 0.067}, "O": {"c": 0.096, "perpendicular to c": 0.092}}}, "ground_state": {"method": "r²SCAN", "program": "dft", "energy_above_hull_meV_per_atom": 0, "magnetic_order": "none"}, "notes_on_the_results": {"notes": ["The zone's boundary is listed only where a wave doubles the cell. The softest mode there has 38% of its kinetic energy on Se, 37% on O and 25% on Ca, and moves the atoms mostly perpendicular to c."]}, "run_times": {"this_property": ["r²SCAN single point, 43 runs: from 9 s (12 atoms, 72 k-points) to 43 s (24 atoms, 36 k-points) on 4 vCPUs (AMD EPYC), summing to 20 min.", "r²SCAN DFPT permittivity and Born charges with their ground state (12 atoms, 75 k-points, further k-points of its own for the field's response): 11 s on 16 vCPUs (AMD EPYC).", "phonopy, phonon spectrum and thermal properties from given force constants (12 atoms): 4 s on 4 vCPUs (AMD EPYC).", "phonopy, phonon density of states from given force constants (12 atoms): 3 s on 4 vCPUs (AMD EPYC).", "phonopy, phonon dispersion from given force constants (12 atoms): 1 s on 4 vCPUs (AMD EPYC).", "Together these used 82 vCPU-minutes."]}}